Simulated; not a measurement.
{"subject": "A step of wet etching: the In–N bond of In(NH₂)₂(NH₃)–NHIn(NH₂)₂(NH₃), attacked in water by water, with 3 further water molecules", "context": "The cluster is a free molecule that stands for one site of InN, with no lattice to hold it. A metal starts with at most four neighbours here, fewer than it has in many solids, and so may react far more easily than its film. Its levels include its uptake of water, which is taken to be fast, so they aren't like for like with a nonmetal's. It can take up only the case's own few waters, which it shares with any second metal, so it may still have too few. The etchant is met in rinses and every aqueous bath. Clusters and etchants are crossed systematically, so this needn't be a workable etch, and one step's rate isn't a film's etch rate.", "cluster_smiles": "[NH2][In]([NH2])(<-[NH3])[NH:2][In:1]([NH2])([NH2])<-[NH3]", "etchant_smiles": "[OH2:3]", "numbered_atoms": "1 is the centre, 2 leaves it, and 3 or an atom like it attacks. Protons on N, O, S and halogens are free to move, so the names are of the starting forms.", "total_charge": 0, "method": {"search": "A learned potential (OrbMol-v2), with a correction for the solvent that we fitted to DFT, searched at random for the complexes, intermediates and saddles, with protons passing directly or by way of the other molecules. It kept only paths on which the named etchant breaks the named bond, though a water may bind the centre too, and which leave the cluster's other bonds whole. So an attack by another of the molecules, on another bond or on a capping group may be faster. It also left out structures with a further bridge to a metal, which can be much lower. Most of that search ran on a quicker network that we taught to copy the potential, which then refined the lowest. A second search tried more of the waters on each metal, and other ways of sharing them and their protons, at the minima and saddles of the likelier paths, and a third did so again at those that then seemed to decide the barrier. DFT converged those that seemed clearly lower, and ωB97M-V chose among them. B3LYP-D4 binds each of a metal's ligands about 10 kJ/mol more weakly than ωB97M-V. That, and its liking for H₃O⁺, were then allowed for in choosing those forms, the paths and the side wells. All structures are closed shells, so no path by way of radicals, or of the solid's own electrons and holes, was searched.", "structures_and_vibrations": "B3LYP-D4 in PySCF, in a C-PCM continuum of water with SMD's radii (but at least 2 Å for metals), then converged the lowest candidates, followed each saddle downhill to both its ends by relaxations in short steps, and gave the vibrations, by differences of its forces. Its basis is def2-SVP on H to F, and def2-TZVP on heavier atoms without the main groups' f functions, with diffuse functions on N, chalcogens and halogens. Every structure, vibration and energy here is from DFT or beyond. ", "energies": "Final energies are single points by PySCF, in the def2-TZVPD basis with density fitting, in SMD's continuum of water at 25 °C, with SMD18's radii for Br and I and at least 2 Å for each metal. Elements past Kr have def2's scalar-relativistic core potentials, and there is no other relativity, no spin–orbit coupling and no counterpoise correction. The second continuum is C-PCM, with 1.2 times the van der Waals radii (1.32 Å for H, and at least 2.4 Å for metals) and no surface tensions. The values in a vacuum are on the same structures. There most ions with two or more negative charges don't bind their last electrons, which only the basis holds in. CCSD(T) is a composite estimate of its basis limit in a vacuum, with ωB97M-V's solvation energy added: Hartree–Fock in quadruple zeta, MP2's correlation extrapolated from triple and quadruple zeta (both by PySCF), and Psi4's DLPNO-CCSD(T) less its local MP2 in triple zeta, with its normal cut-offs, but for a tight one on pairs and looser ones on triples. The bases are jun-cc-pV(n+d)Z for H, B to F and Al to Cl, cc-pwCVnZ for the d block, and aug-cc-pwCVnZ less its highest diffuse shell for the heavier p block, with core potentials from Cu on. The d block's outer cores and the heavier p block's d shells are correlated, and other cores are frozen. On 14 small reactions of ours, the local approximation was 0.014 eV (0.6% of their mean size) from canonical CCSD(T) on average, and at most 0.04 eV (3%), and bound every complex a little too weakly.", "charges_and_bond_orders": "Charges, Wiberg's bond orders (both in intrinsic atomic orbitals) and frontier levels are ωB97M-V's in SMD. Atoms are numbered by their lines in that point's own structure, and angles are in degrees.", "free_energies": "A free energy adds to each method's energy the zero-point and thermal terms of a rigid rotor and harmonic oscillator, with Grimme's free-rotor entropy for soft modes, at 1 mol/L. Each state is the lowest arrangement that was found for it, with no symmetry number or entropy of conformers, so values are for one bond. Changes of conformer and of hydrogen bonds, the moves of protons away from an intermediate's centre or within the reactants' and products' complexes, and a metal's uptake of water are all taken to be fast.", "barriers_and_rates": "The barrier is the largest rise in free energy along the path, from the separate reactants, their complex, or any intermediate that is reached before that rise's top. B3LYP-D4, with estimated thermal terms, judges which minima off the path are so reached. But where such a minimum seemed deep enough to raise the barrier, and its way in lay within about 30 kJ/mol of that top, ωB97M-V at 25 °C settles it for all methods. Every method's barrier is along the path that is lowest by ωB97M-V, which needn't be its own lowest. Rates are Eyring's, with no tunnelling or recrossing. The continuum is that of pure water at 25 °C at every temperature, which is a rough stand-in for a hot or concentrated bath, and its own entropy is counted in the energy. Bringing molecules together costs a gas's entropy here, so a barrier from the separate reactants probably grows too fast with temperature, by roughly 15 kJ/mol in 100 K, and these rates give no reliable activation energy."}, "known_errors": "These calculations missed their check against measurements, in every method. On 31 measured rates of molecules in water, ωB97M-V's barriers are 13 kJ/mol (17%) off on average, which is over a hundredfold in rate. It orders 49 of 53 clearly different pairs of molecules' rates rightly, but its differences are about as far off as the measured ones are large. Against 19 etch rates of Si, Ge and their compounds, each taken as one site's barrier, it's 27 kJ/mol (30%) off, and orders only 16 of 21 clear pairs rightly, so it doesn't predict selectivities. Its 22 activation energies are 30 kJ/mol (51%) too low on average. No molecule tested an oxidation, fluoride's attack on Si, or any bond of Si or Ge but Si–O, and nothing tested HfO₂, ZrO₂, a low-k film or any III–V compound but AlN. For metals, ωB97M-V's barriers are 15 kJ/mol (29%) too low on average for eight exchanges on dissolved Al and Ga. Against nine etch rates of metals' oxides they are 44 (54%) too low, and order only 8 of 14 clear pairs rightly. In our own tests, three new searches in place of the one, with an earlier and less thorough way of following them up, moved 102 barriers by 4 kJ/mol (6%) on average, 13 of them by over 10, and by at most 26. Converging and vibrating the structures again in a triple-zeta basis on every atom moved 21 smaller cases' barriers by 1.2 kJ/mol (1.4%) on average, and by at most 4. The forces leave out the grid's response. Adding it, on a finer grid, moved 34 structures' free energies by 0.3 kJ/mol on average (0.4% of a typical barrier), and by at most 3.", "separate_reactants": {"about": "The zero of every level is the cluster alone at 1 mol/L, and the etchant together with its waters at 13.8 mol/L, which is pure water's 55.3 shared among such clusters, each in the continuum. The cluster's form has NH₂(In) and NH₂(In)(In) in place of the named form's NH(In)(In) and NH₃(In), since none was found that is clearly lower by ωB97M-V. Its metal has taken up no more water there, so the other levels include any that it then binds.", "cluster": {"centre": "In6", "centre's_charge": 1.43, "centre's_neighbours": [{"atoms": "In6–N5", "group": "NH₂(In), which leaves", "length_ang": 2.239, "bond_order": 0.39, "charge": -1.03, "hydrogen_bonds_accepted": 0}, {"atoms": "In6–N7", "group": "NH₂", "length_ang": 2.124, "bond_order": 0.66, "charge": -1.1, "hydrogen_bonds_accepted": 0, "angle_from_the_leaving_atom": 110}, {"atoms": "In6–N8", "group": "NH₂", "length_ang": 2.139, "bond_order": 0.59, "charge": -1.07, "hydrogen_bonds_accepted": 1, "angle_from_the_leaving_atom": 99}, {"atoms": "In6–N9", "group": "NH₂", "length_ang": 2.122, "bond_order": 0.65, "charge": -1.1, "hydrogen_bonds_accepted": 0, "angle_from_the_leaving_atom": 103}], "highest_filled_eV": -8.702, "lowest_empty_eV": 0.218}, "etchant_with_its_waters": {"molecules": "4 H₂O", "highest_filled_eV": -11.552}}, "mechanism": "hydrolysis, in which the metal's uptake of water isn't counted as a step of its own", "lowest_path_found": [{"point": "the reactants' complex", "molecules": "In₂H₂₃N₇O₄", "free_energy_at_25_C_kJ_per_mol": {"ωB97M-V": -196.6, "PBE0-D3(BJ)": -175.2, "r²SCAN-D4": -211.8, "LC-ωPBE-D3(BJ)": -199.1, "ωB97M-V in C-PCM": -164.5}, "energy_without_thermal_terms_by_ωB97M-V_kJ_per_mol": -257.3, "centre": "In6", "centre's_charge": 1.48, "centre's_neighbours": [{"atoms": "In6–N5", "group": "NH₂(In), which leaves", "length_ang": 2.223, "bond_order": 0.44, "charge": -1.01, "hydrogen_bonds_accepted": 0}, {"atoms": "In6–N7", "group": "NH₃", "length_ang": 2.304, "bond_order": 0.33, "charge": -0.83, "hydrogen_bonds_accepted": 0, "angle_from_the_leaving_atom": 90}, {"atoms": "In6–N8", "group": "NH₃", "length_ang": 2.34, "bond_order": 0.3, "charge": -0.82, "hydrogen_bonds_accepted": 0, "angle_from_the_leaving_atom": 92}, {"atoms": "In6–N9", "group": "NH₃", "length_ang": 2.377, "bond_order": 0.28, "charge": -0.81, "hydrogen_bonds_accepted": 0, "angle_from_the_leaving_atom": 174}, {"atoms": "In6–O10", "group": "OH", "length_ang": 2.171, "bond_order": 0.46, "charge": -1.06, "hydrogen_bonds_accepted": 0, "angle_from_the_leaving_atom": 97}, {"atoms": "In6–O12", "group": "OH", "length_ang": 2.165, "bond_order": 0.47, "charge": -1.05, "hydrogen_bonds_accepted": 0, "angle_from_the_leaving_atom": 97}], "imaginary_modes_counted_as_real_per_cm": ["27i"]}, {"point": "saddle 1", "what": "Between the two ends of its descents, In6–N5 breaks.", "unstable_mode_per_cm": "123i", "that_mode_mostly_changes": ["N5–In6"], "free_energy_at_25_C_kJ_per_mol": {"ωB97M-V": -153.9, "PBE0-D3(BJ)": -135.1, "r²SCAN-D4": -169.7, "LC-ωPBE-D3(BJ)": -155.5, "ωB97M-V in C-PCM": -124.4}, "energy_without_thermal_terms_by_ωB97M-V_kJ_per_mol": -214.9, "centre": "In6", "centre's_charge": 1.46, "centre's_neighbours": [{"atoms": "In6–N5", "group": "NH₂(In), which leaves", "length_ang": 3.05, "bond_order": 0.11, "charge": -1.05, "hydrogen_bonds_accepted": 1}, {"atoms": "In6–N7", "group": "NH₃", "length_ang": 2.345, "bond_order": 0.3, "charge": -0.82, "hydrogen_bonds_accepted": 0, "angle_from_the_leaving_atom": 95}, {"atoms": "In6–N8", "group": "NH₃", "length_ang": 2.392, "bond_order": 0.27, "charge": -0.81, "hydrogen_bonds_accepted": 0, "angle_from_the_leaving_atom": 85}, {"atoms": "In6–N9", "group": "NH₂", "length_ang": 2.13, "bond_order": 0.58, "charge": -1.06, "hydrogen_bonds_accepted": 1, "angle_from_the_leaving_atom": 77}, {"atoms": "In6–O10", "group": "OH", "length_ang": 2.109, "bond_order": 0.51, "charge": -1.06, "hydrogen_bonds_accepted": 0, "angle_from_the_leaving_atom": 66}, {"atoms": "In6–O12", "group": "OH", "length_ang": 2.131, "bond_order": 0.51, "charge": -1.04, "hydrogen_bonds_accepted": 0, "angle_from_the_leaving_atom": 167}], "other_imaginary_modes_counted_as_real_per_cm": ["26i"]}, {"point": "the products' complex", "molecules": "InH₁₂N₃O₃ + InH₁₁N₄O", "free_energy_at_25_C_kJ_per_mol": {"ωB97M-V": -168.3, "PBE0-D3(BJ)": -153.9, "r²SCAN-D4": -183.9, "LC-ωPBE-D3(BJ)": -173.7, "ωB97M-V in C-PCM": -140.9}, "energy_without_thermal_terms_by_ωB97M-V_kJ_per_mol": -232.0, "centre": "In6", "centre's_charge": 1.48, "centre's_neighbours": [{"atoms": "In6–N5", "group": "NH₂(In), which leaves", "length_ang": 4.335, "bond_order": 0, "charge": -1.07, "hydrogen_bonds_accepted": 1}, {"atoms": "In6–N7", "group": "NH₃", "length_ang": 2.312, "bond_order": 0.32, "charge": -0.82, "hydrogen_bonds_accepted": 0}, {"atoms": "In6–N8", "group": "NH₃", "length_ang": 2.312, "bond_order": 0.32, "charge": -0.83, "hydrogen_bonds_accepted": 0}, {"atoms": "In6–N9", "group": "NH₃", "length_ang": 2.374, "bond_order": 0.28, "charge": -0.81, "hydrogen_bonds_accepted": 0}, {"atoms": "In6–O10", "group": "OH", "length_ang": 2.163, "bond_order": 0.44, "charge": -1.0, "hydrogen_bonds_accepted": 1}, {"atoms": "In6–O11", "group": "OH", "length_ang": 2.16, "bond_order": 0.47, "charge": -1.06, "hydrogen_bonds_accepted": 0}, {"atoms": "In6–O12", "group": "OH", "length_ang": 2.162, "bond_order": 0.47, "charge": -1.06, "hydrogen_bonds_accepted": 0}]}], "barrier": {"at_25_C_kJ_per_mol": {"ωB97M-V": 42.7, "PBE0-D3(BJ)": 40.2, "r²SCAN-D4": 42.2, "LC-ωPBE-D3(BJ)": 43.6, "ωB97M-V in C-PCM": 40.1}, "range_over_the_methods_kJ_per_mol": 3.5, "that_range_as_percent_of_ωB97M-V's_barrier": 8, "by_ωB97M-V_it_runs": "from the reactants' complex to saddle 1", "its_parts_by_ωB97M-V_kJ_per_mol": {"energy_in_a_vacuum": 60.7, "the_continuum": -18.3, "zero_point_energy": -0.7, "thermal_enthalpy": -1.8, "minus_T_times_entropy": 2.8}, "the_same_rise_by_the_structures'_B3LYP-D4_kJ_per_mol": 43.9}, "rates": [{"celsius": 25, "barrier_by_ωB97M-V_kJ_per_mol": 42.7, "log10_of_the_rate_per_second_in_pure_water": {"ωB97M-V": 5.3, "PBE0-D3(BJ)": 5.8, "r²SCAN-D4": 5.4, "LC-ωPBE-D3(BJ)": 5.2, "ωB97M-V in C-PCM": 5.8}}, {"celsius": 80, "barrier_by_ωB97M-V_kJ_per_mol": 43.4, "log10_of_the_rate_per_second_in_pure_water": {"ωB97M-V": 6.4, "PBE0-D3(BJ)": 6.8, "r²SCAN-D4": 6.5, "LC-ωPBE-D3(BJ)": 6.3, "ωB97M-V in C-PCM": 6.8}}, {"celsius": 160, "barrier_by_ωB97M-V_kJ_per_mol": 44.6, "log10_of_the_rate_per_second_in_pure_water": {"ωB97M-V": 7.6, "PBE0-D3(BJ)": 7.9, "r²SCAN-D4": 7.6, "LC-ωPBE-D3(BJ)": 7.5, "ωB97M-V in C-PCM": 7.9}}], "net_reaction": {"about": "That bond's reaction with the neutral reagent, between separate molecules in the continuum with no explicit water, each at 1 mol/L but for water, which is pure. The form of [NH2][In]([NH2])(<-[NH3])[NH][In]([NH2])([NH2])<-[NH3] that is used has NH₂(In) and NH₂(In)(In) in place of the named form's NH(In)(In) and NH₃(In), since none was found that is clearly lower by ωB97M-V. Against eight measured equilibria, ωB97M-V's net reactions are 28 kJ/mol (109%) too favourable for the four in which HF replaces a borate's OH, and 6 (47%) off on average for the rest.", "smiles": "O + [NH2][In]([NH2])(<-[NH3])[NH][In]([NH2])([NH2])<-[NH3] >> [NH2][In]([NH2])(<-[NH3])[OH] + [NH2][In]([NH2])([NH2])<-[NH3]", "free_energy_at_25_C_kJ_per_mol": {"ωB97M-V": -23.9, "PBE0-D3(BJ)": -16.5, "r²SCAN-D4": -24.8, "LC-ωPBE-D3(BJ)": -19.7, "CCSD(T)": -22.0, "ωB97M-V in C-PCM": -21.2}, "energy_without_thermal_terms_by_ωB97M-V_kJ_per_mol": 8.1}, "starts_in_the_search": 12541, "series": ["M(NH₂)₂(NH₃)–NHM(NH₂)₂(NH₃), in which what changes is the element M", "In(NH₂)₂(NH₃)–NHIn(NH₂)₂(NH₃) with each etchant"], "structures_ang": {"the separate cluster": ["N 0.245 1.380 -2.375", "In -1.299 0.896 -1.040", "N -1.514 -1.340 -1.251", "N -3.253 1.619 -1.304", "N -0.511 0.775 1.001", "In 1.357 -0.446 1.177", "N 2.037 -0.434 3.188", "N 0.609 -2.314 0.450", "N 2.685 0.507 -0.177", "H 0.108 2.298 -2.804", "H 1.126 1.430 -1.854", "H -2.421 -1.682 -0.921", "H -1.415 -1.650 -2.221", "H -3.254 2.628 -1.477", "H -3.806 1.483 -0.453", "H -1.229 0.390 1.622", "H -0.330 1.720 1.353", "H 2.246 0.519 3.499", "H 1.309 -0.774 3.822", "H 0.276 -2.903 1.219", "H 1.354 -2.853 0.002", "H 3.616 0.613 0.233", "H -0.759 -1.803 -0.674", "H 2.822 -0.061 -1.017"], "the reactants' complex": ["N -0.594 -0.554 -1.942", "In -0.217 -1.802 -0.204", "N -0.442 -3.797 -1.606", "N -2.616 -1.971 0.023", "N -0.241 -0.217 1.403", "In 0.438 1.866 1.025", "N -1.019 2.019 -0.753", "N 2.028 1.148 -0.535", "N 1.252 4.008 0.393", "O -1.078 2.848 2.228", "O -0.050 -3.274 1.395", "O 1.987 1.931 2.536", "O 1.953 -1.749 -0.526", "H -1.328 -0.971 -2.522", "H 0.234 -0.531 -2.544", "H -0.835 -3.559 -2.520", "H 0.468 -4.229 -1.779", "H -3.045 -2.527 -0.721", "H -3.053 -1.047 -0.010", "H -2.890 -2.400 0.910", "H -1.193 -0.153 1.775", "H -0.940 1.107 -1.283", "H -1.987 2.127 -0.441", "H 2.095 0.110 -0.532", "H 2.955 1.522 -0.324", "H 1.268 4.153 -0.619", "H 2.207 4.155 0.731", "H 0.677 4.754 0.792", "H -0.721 2.979 3.118", "H 0.309 -0.588 2.183", "H 1.803 1.434 -1.491", "H 0.216 -4.130 1.031", "H -1.041 -4.521 -1.202", "H 1.836 1.216 3.170", "H -0.827 2.789 -1.398", "H 2.392 -2.145 0.241"], "saddle 1": ["N 1.904 0.445 0.464", "In 1.054 -1.206 -0.928", "N 2.081 -2.749 0.621", "N 3.259 -1.274 -1.815", "N -0.847 -1.266 0.107", "In -1.938 1.539 0.603", "N -0.467 2.584 -0.894", "N -3.518 0.450 2.031", "N -0.373 1.373 2.039", "O -2.821 0.533 -1.027", "O 0.715 -2.832 -2.326", "O -3.130 3.287 0.855", "O 0.674 0.385 -2.366", "H 1.135 0.794 1.090", "H 2.673 0.128 1.058", "H 2.997 -2.450 0.963", "H 1.488 -2.888 1.443", "H 3.467 -2.188 -2.222", "H 3.368 -0.584 -2.562", "H 3.987 -1.082 -1.123", "H -1.303 -2.170 -0.050", "H -0.943 3.218 -1.538", "H -0.009 1.839 -1.461", "H -4.464 0.470 1.640", "H -3.565 0.882 2.957", "H -0.656 0.770 2.816", "H 2.256 1.244 -0.068", "H -0.214 2.293 2.459", "H -2.278 -0.276 -0.920", "H -0.691 -1.229 1.118", "H -3.273 -0.533 2.170", "H -0.217 -3.088 -2.282", "H 2.210 -3.669 0.191", "H -2.772 4.013 0.325", "H 0.265 3.124 -0.427", "H -0.054 0.113 -2.944"], "the products' complex": ["N 0.949 -4.065 0.328", "In 0.522 -1.952 1.422", "N 2.080 -0.959 0.361", "N 0.066 -0.005 2.667", "N -1.441 -1.970 0.605", "In -0.877 2.018 -0.999", "N -0.735 -0.201 -1.635", "N 1.246 1.811 -0.108", "N 0.217 2.423 -3.067", "O -1.618 1.625 0.995", "O -2.803 1.985 -1.977", "O -0.799 4.166 -0.770", "O 1.022 -3.023 3.187", "H 0.842 -3.995 -0.687", "H 1.901 -4.397 0.503", "H 2.908 -0.869 0.958", "H 2.390 -1.516 -0.440", "H -0.549 0.613 2.098", "H -0.412 -0.191 3.551", "H 0.914 0.519 2.894", "H -2.120 -1.530 1.230", "H -1.069 -0.856 -0.888", "H 0.226 -0.469 -1.858", "H 1.273 2.250 0.815", "H 1.558 0.813 0.013", "H 0.602 3.370 -3.103", "H -0.434 2.337 -3.852", "H 0.990 1.779 -3.249", "H -2.519 1.277 0.931", "H -1.780 -2.922 0.445", "H 1.949 2.288 -0.676", "H -3.214 2.855 -1.872", "H 0.315 -4.802 0.644", "H -1.257 4.399 0.051", "H -1.295 -0.370 -2.473", "H 0.950 -2.440 3.956"]}, "run_times": ["search by a learned potential (OrbMol-v2) plus a model of solvation (36 atoms): 933 s on 32 vCPUs (AMD EPYC).", "convergence of saddles, with the descents to their ends, by B3LYP-D4 in C-PCM water, in PySCF, 2 runs (36 atoms): 1,240 to 1,269 s each on 16 vCPUs (Intel Xeon).", "relaxation of the lowest candidates by B3LYP-D4 in C-PCM water, in PySCF, 3 runs (36 atoms): 1,000 to 1,264 s each on 16 vCPUs (AMD EPYC, Intel Xeon).", "search by a learned potential (OrbMol-v2) plus a model of solvation, 9 runs (12 to 36 atoms): 62 to 1,133 s each on 16 vCPUs (AMD EPYC, Intel Xeon).", "vibrations by B3LYP-D4 in C-PCM water, in PySCF, 3 runs (36 atoms): 1,516 to 1,815 s each on 32 vCPUs (AMD EPYC, Intel Xeon).", "def2-TZVPD single points in PySCF, in four functionals in SMD water, and in ωB97M-V also in C-PCM and a vacuum, 5 runs (36 atoms): 1,089 to 1,380 s each on 8 vCPUs (AMD EPYC, Intel Xeon).", "relaxation of the lowest candidates by B3LYP-D4 in C-PCM water, in PySCF, 2 runs (24 atoms): 383 to 536 s each on 8 vCPUs (AMD EPYC, Intel Xeon).", "vibrations by B3LYP-D4 in C-PCM water, in PySCF, 2 runs (24 atoms): 663 to 1,068 s each on 16 vCPUs (AMD EPYC).", "def2-TZVPD single points in PySCF, in four functionals in SMD water, and in ωB97M-V also in C-PCM and a vacuum, 6 runs (3 to 24 atoms): 18 to 888 s each on 4 vCPUs (AMD EPYC, Intel Xeon).", "relaxation of the lowest candidates by B3LYP-D4 in C-PCM water, in PySCF, 4 runs (3 to 14 atoms): 17 to 232 s each on 4 vCPUs (AMD EPYC).", "vibrations by B3LYP-D4 in C-PCM water, in PySCF, 4 runs (3 to 14 atoms): 7 to 354 s each on 4 vCPUs (AMD EPYC, Intel Xeon).", "search by a learned potential (OrbMol-v2) plus a model of solvation (3 atoms): 10 s on 4 vCPUs (AMD EPYC)."]}